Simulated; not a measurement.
{"formula": "SrCaAg2", "space_group": "Amm2", "property": "electric field gradients and quadrupole couplings", "method": {"name": "r²SCAN", "program": "dft", "known_error": "In our tests on 74 crystals, 83 quadrupole couplings of various elements lay typically 10% from the measured ones, and within 25% four times in five, though small ones can be far off."}, "notes": ["The gradients are for atoms at rest. Vzz is the tensor's principal value of largest size. A coupling is the size of eQVzz/h, for the isotope's tabulated quadrupole moment Q (Stone, IAEA, INDC(NDS)-0833, 2021). A site's number counts its element's sites in the structure's order."], "caution": "Some of these results are doubtful; see the notes after them.", "structure": {"cell": {"a": 4.699, "b": 4.289, "c": 11.609}, "sites": [["Sr", "2a", 0, 0, 0], ["Ca", "2b", 0.5, 0, 0.2812], ["Ag", "2a", 0, 0, 0.7166], ["Ag", "2b", 0.5, 0, 0.5765]], "relaxed_in": "r²SCAN", "starting_structure": "a calculated one from the Alexandria database"}, "values": {"sites": {"Sr": {"Vzz_1e21_V_per_m2": 0.66, "asymmetry": 0.95, "isotope": "87Sr", "quadrupole_coupling_size_MHz": 4.88, "highest_NQR_line_MHz": 0.75}, "Ca": {"Vzz_1e21_V_per_m2": 0.68, "asymmetry": 0.51, "Vzz_axis": "along c (towards a neighbouring Ag)", "isotope": "43Ca", "quadrupole_coupling_size_MHz": 0.674, "highest_NQR_line_MHz": 0.14}, "Ag1": {"Vzz_1e21_V_per_m2": -5.7, "asymmetry": 0.09}, "Ag2": {"Vzz_1e21_V_per_m2": 6.85, "asymmetry": 0.03}}}, "ground_state": {"method": "r²SCAN", "program": "dft", "energy_above_hull_meV_per_atom": 12, "magnetic_order": "none"}, "notes_on_the_results": {"notes": ["At Sr, Ag1 and Ag2, a coarser mesh of k-points may change the gradient by up to a quarter, or by 0.04 × 10²¹ V/m² where it is small.", "Where the asymmetry is near 1, Vzz's sign and axis say little."]}, "run_times": {"this_property": ["r²SCAN single point with electric field gradients, 2 runs (4 atoms): 18 s (3,600 k-points) and 38 s (8,712 k-points) on 16 vCPUs (AMD EPYC)."]}}